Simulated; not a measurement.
{"formula": "Zr(HPO4)2·H2O", "space_group": "P2_1/c", "property": "point defect", "of": {"defect": "Nb on Zr's site"}, "method": {"name": "r²SCAN+rVV10 supercell at one k-point, searched from several starting structures in PBEsol, corrected for its size, and set against HSE06's band edges", "program": "VASP 6.6.1, with our DFT code for the band edges and the permittivity, and pydefect 0.10.1 for the correction"}, "notes": ["Charges from +1 to −3 were calculated, in a supercell of 128 atoms whose images lie 10.3 Å apart. There, at one mean-value k-point, away from Γ, VASP relaxed 20 defect structures with PBEsol, and then, with r²SCAN+rVV10, the best at each charge that the defect held. A relaxation stops, often at its first step in the second functional, once it is predicted to gain under 4 meV more in the first or 8 meV in the second, and that gain is counted. One that runs out of steps may have up to 50 meV left. The size correction (after Kumagai and Oba) uses a static permittivity of 5.5 to 8.4 by axis.", "Only the nearest neighbours are listed, so longer bonds may be left out.", "The remaining notes are on the crystal's structure and ground state.", "The gap in r²SCAN+rVV10 is typically 20 to 30% too narrow, by our tests."], "caution": "Some of these results are doubtful; see the notes after them.", "structure": {"cell": {"a": 8.9, "b": 5.168, "c": 16.02, "beta": 111.43}, "sites": [["Zr", "4e", 0.24, 0.2455, 0.487], ["H", "4e", 0.1635, 0.0747, 0.2412], ["H", "4e", 0.2012, 0.6153, 0.2521], ["H", "4e", 0.3114, 0.7207, 0.831], ["H", "4e", 0.4251, 0.7374, 0.7307], ["P", "4e", -0.0044, 0.7452, 0.3827], ["P", "4e", 0.4718, 0.7393, 0.6067], ["O", "4e", 0.0504, 0.0251, 0.4017], ["O", "4e", 0.1025, 0.238, 0.2211], ["O", "4e", 0.1149, 0.1637, 0.0686], ["O", "4e", 0.1405, 0.5631, 0.406], ["O", "4e", 0.2642, 0.7258, 0.766], ["O", "4e", 0.3274, 0.5835, 0.0625], ["O", "4e", 0.3785, 0.1633, 0.4091], ["O", "4e", 0.4324, 0.038, 0.0723], ["O", "4e", 0.482, 0.2466, 0.7896]], "relaxed_in": "r²SCAN+rVV10", "starting_structure": "a calculated one from the Materials Project"}, "values": {"stable_charges": null, "transition_levels": null}, "ground_state": {"method": "r²SCAN+rVV10", "program": "our DFT code", "energy_above_hull_meV_per_atom": 0, "magnetic_order": "none"}, "notes_on_the_results": {"notes": ["The perfect crystal gains by a distortion that a defect or a carrier set off in another calculation, so it is probably unstable at 0 K, and these numbers are for the undistorted form.", "The band edges are HSE06's, by our DFT code, 6.8 eV apart. Aligned by the mean electrostatic potential, HSE06's valence-band top lies 0.84 eV below r²SCAN+rVV10's, and its conduction-band bottom 0.43 eV above r²SCAN+rVV10's, whose gap is 5.56 eV with the supercell's settings. Unless it is said below, a deep level stays put while those edges move, so its depth changes by that edge's shift.", "The defect's levels aren't settled, since at a charge of 0, −1 and −2 a run didn't finish or didn't settle.", "The study goes on without counting those runs of the defect, so none of the numbers below is settled. That leaves no calculated state at a charge of −1 and −2, though one there may be stable. It may lie far lower, so any formation energy below may be far too high, and any charge beyond those that were calculated is a guess. As the Fermi level rises through the gap, the defect's charge goes from +1 to 0. (+1/0) lies 3.95 eV above the valence-band top and 2.88 eV below the conduction-band bottom. A missing state could only deepen the donor level.", "At a charge of +1, it has 6 O at 1.97 to 2.01 Å, where Zr had 6 O at 2.06 to 2.09 Å. At a charge of 0, with one unpaired electron and 92% of the atoms' spin on one Nb, it has 6 O at 2.02 to 2.12 Å, where Zr had 6 O at 2.06 to 2.09 Å.", "Formation energy, not settled: 1.06 eV with the Fermi level in mid-gap (−2.36 eV at the valence-band top and 1.60 eV at the conduction-band bottom), under the conditions of growth that favour the defect most, with chemical potentials, counted from the elements at 0 K, of −6.19 eV for Nb and −8.67 eV for Zr, in equilibrium with H₂ gas at 1000 K and 1 bar, solid ZrP₂O₇ (structure by analogy), solid (H₃PO₄)₂·H₂O from the Materials Project and solid NbO(PO₄) from the Materials Project. Where the energy is below zero, the defect would form until it had moved the Fermi level.", "At a charge of 0 the defect can capture a hole from the valence-band top, which frees 3.95 eV. Its luminescence isn't settled, since its levels aren't, so these numbers are only for information. The atoms then move, by 3.4 amu^½ Å in mass-weighted distance, and give 1.21 eV to phonons, so the emission peaks at 2.74 eV. Of that relaxation, 0.41 eV is the correction for the cell's size, mostly for the ions' polarisation beyond it. The motion and its forces are only those within the cell. By the forces that set off that motion, the phonons' mean energy is 111 meV, and so the Huang–Rhys factor is 11. That makes the band 0.86 eV wide at half its height in the cold, and 0.87 eV at 300 K. The two states' parabolas cross 1.6 eV up, which is the classical barrier to capture without light. Any error in HSE06's gap passes into these energies.", "At a charge of 0, −1, −2 and −3 at least one starting structure didn't settle, or rearranged the whole cell, and is left out. Where Nb has a partly filled d or f shell, its levels are less sure, since r²SCAN misplaces such a shell.", "The remaining notes are on the crystal's structure and ground state.", "Learned potentials relaxed some other structures of this formula and put them higher, and DFT didn't calculate them, so one may still be lower."], "on_the_method": {"known_error": "Twenty donors' levels were 0.15 eV from measured ones on average, but the seven deeper than 0.1 eV were 0.4 off and the worst 1.4; formation energies were 0.5 eV off for Schottky and Frenkel pairs, nearly all in halides, and a like calculation of neutral oxygen vacancies was 0.8 eV off."}}, "run_times": {"this_property": ["Our DFT code, r²SCAN single point, 2 runs (64 atoms): 8 s (18 k-points) and 14 s (60 k-points) on 16 vCPUs (AMD EPYC).", "Our DFT code, r²SCAN single point with band energies, 3 runs (64 atoms): from 18 s (32 k-points, bands at 4 k-points) to 28 s (18 k-points, bands at 43 k-points) on 16 vCPUs, summing to 67 s.", "Our DFT code, HSE06 single point with band energies (64 atoms, 8 k-points, bands at 1 k-point): 7.8 min on 16 vCPUs (Intel Xeon).", "Our DFT code, r²SCAN DFPT Γ-point phonons, permittivity and Born charges with their ground state (64 atoms, 18 k-points, further k-points of its own for the field's response): 2.4 min on 16 vCPUs (AMD EPYC).", "pydefect, finite-size charge corrections, 10 runs: 2 to 3 s each on 4 vCPUs (AMD EPYC), summing to 25 s.", "Its runs, timed or not, include those on the perfect crystal, and any on an element, but not those behind its hull of competing phases."]}}